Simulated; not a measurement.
{"formula": "CoAuAl2", "space_group": "P4/mmm", "property": "magnetic moments under pressure", "method": {"name": "r²SCAN, from cells of slightly less and more volume with the shape and atoms relaxed, at 0 K", "program": "dft", "known_error": "In our tests of r²SCAN on three strongly magnetic metals, the net moment's fall with pressure was within 12% of the measured one in two of them, but three times too small in YFe₂, and in 29 crystals whose d ln m/d ln V was 1 or more, another meta-GGA found no magnetic order in half, and typically differed by a factor of two in the rest."}, "notes": ["The values leave out spin–orbit coupling.", "The remaining notes are on the crystal's structure and ground state.", "r²SCAN puts the magnetic metals Cr, Fe and Co too low in energy beside many of their compounds, so one that has been made can seem unstable, most of all where that element is among its competing phases.", "r²SCAN can give a metal moments that are too large, or that the real one lacks, and can choose the wrong order."], "structure": {"cell": {"a": 3.023, "c": 6.006}, "sites": [["Co", "1a", 0, 0, 0], ["Au", "1b", 0, 0, 0.5], ["Al", "2h", 0.5, 0.5, 0.2192]], "relaxed_in": "r²SCAN", "starting_structure": "a calculated one from the Alexandria database"}, "values": {"log_moment_slope_with_log_volume": 1.13, "hydrostatic_bulk_modulus_GPa": 160}, "ground_state": {"method": "r²SCAN", "program": "dft", "energy_above_hull_meV_per_atom": 60, "magnetic_order": "antiferromagnetic"}, "notes_on_the_results": {"notes": ["With 2% less and more volume (steps of 0.02 in ln V), and the shape and atoms relaxed, in the same magnetic order, the pressure changes by +3.35 and −3.05 GPa, which is a bulk modulus of 160 GPa. Each 1% of volume changes a by 0.35% and c by 0.30%.", "The integral of the spin density's size, which is 0.34 μB per atom, changes by −2.22% when squeezed and by +2.30% when stretched, so d ln m/d ln V is 1.13."]}, "run_times": {"this_property": ["r²SCAN relaxation in a fixed cell, 7 runs (8 atoms, 768 k-points, spin-polarised): from 7 s to 32 s (both of those: 1 step) on 16 vCPUs, summing to 2.3 min."]}}